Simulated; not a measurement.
{"formula": "ScIn2AlO6", "space_group": "R3", "property": "band gap", "method": {"name": "HSE06, without phonons or spin–orbit coupling, but for the values that name the coupling", "program": "dft", "known_error": "In our tests on crystals other than halides to which it gave 4 to 6 eV, HSE06 missed 14 measured band gaps by 0.4 eV on average, nearly always too narrow, and 28 edges of absorption by as much, either way."}, "values": {"band_gap_eV": 4.23, "gap_type": "direct", "valence_top_at": "Γ", "conduction_bottom_at": "Γ", "least_direct_gap_eV": 4.23, "band_gap_with_spin_orbit_eV": 4.23}, "structure": {"cell": {"a": 5.272, "c": 13.995}, "sites": [["Sc", "3a", 0, 0, 0], ["In", "3a", 0, 0, 0.2148], ["In", "3a", 0, 0, 0.7201], ["Al", "3a", 0, 0, 0.5057], ["O", "9b", 0.0264, 0.7275, 0.5977], ["O", "9b", 0.0462, 0.3337, 0.1044]], "relaxed_in": "r²SCAN", "starting_structure": "a calculated one from the Alexandria database"}, "ground_state": {"method": "r²SCAN", "program": "dft", "energy_above_hull_meV_per_atom": 64, "band_gap_eV": 3.27, "magnetic_order": "none"}, "notes_on_the_results": {"notes": ["Spin–orbit coupling doesn't change the gap in r²SCAN on this structure, and so is taken not to change HSE06's."]}, "run_times": {"this_property": ["HSE06 single point (10 atoms, 4×4×4 k-mesh): 11 s on 16 vCPUs (AMD EPYC).", "r²SCAN+SOC single point with band energies (10 atoms, 98 k-points, with a search for the band edges over many further k-points): 15 s on 16 vCPUs (AMD EPYC).", "Together these used 6.9 vCPU-minutes.", "Of these, the runs added for a study of the band edges with spin–orbit coupling (methods run: r²SCAN+SOC) used 4.0 vCPU-minutes.", "A calculation may also rest on runs that weren't added for it."]}}